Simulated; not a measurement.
{"formula": "Fr2SrV4O12", "space_group": "P4/mmm", "property": "lattice thermal conductivity", "of": {"temperature_K": 600}, "method": {"name": "the phonons' Boltzmann equation with three-phonon, four-phonon and isotope scattering, and wave-like tunnelling between branches, on forces from r²SCAN+U", "program": "The DFT code, phono3py 4.13 and FourPhonon 1.3, with our own scripts for the force constants", "known_error": "In our tests near 300 K, some in PBEsol, crystals that were too anharmonic for this method or had imaginary modes came out at 0.3 to 4 times the measured value."}, "notes": ["The crystal is taken as perfectly ordered, and any mixing of its elements on one kind of site, as in a solid solution, would usually lower the conductivity, and greatly if their masses differ widely.", "An element's sites are numbered in the order in which the structure lists them.", "Fr is taken as one isotope, and the defects that radioactive decay leaves in a real crystal, which lower its conductivity, are left out.", "Wavevectors q are in the reciprocal axes of the conventional cell.", "The vibrations are calculated without spin–orbit coupling, which can shift them with such heavy atoms.", "The remaining notes are on the crystal's structure and ground state.", "Nearly all the compounds of Fr from which the hull is built are copies of like elements' compounds, so a missing competing phase is likelier than usual.", "In our tests on oxides, the gap in r²SCAN with a U missed measured ones by 0.5 eV on average, and was about as often too wide as too narrow."], "caution": "Some of these results are doubtful; see the notes after them.", "values": {"conductivity_W_per_m_K": null}, "structure": {"cell": {"a": 7.944, "c": 5.668}, "sites": [["Fr", "2e", 0, 0.5, 0.5], ["Sr", "1b", 0, 0, 0.5], ["V", "4j", 0.2773, 0.2773, 0], ["O", "4n", 0.2381, 0.5, 0], ["O", "8r", 0.1939, 0.1939, 0.2379]], "relaxed_in": "r²SCAN+U (U = 1 eV on V)", "starting_structure": "a guess, made by putting other elements into another crystal's structure, with its cell estimated from like compounds, by learned potentials and a fit to DFT's volumes"}, "ground_state": {"method": "r²SCAN+U", "program": "dft", "energy_above_hull_meV_per_atom": 0, "magnetic_order": "none"}, "notes_on_the_results": {"notes": ["The conductivity isn't settled, since the calculation gives its phonons a mean width of 19.2% of their frequencies, counting none as over 100%, which is too wide for the method, whose limit is 8%. That width may be the method's error, since the crystal has stiff bonds, with phonons up to 1032 cm⁻¹, and where such bonds swing, as in a molecular ion, this method can overstate four-phonon scattering. Without four-phonon scattering, whose calculated rates are unsure once they are so high, the mean width would be 5.8%. The fitted force constants give no imaginary phonon.", "The solution itself came to 0.74 W/(m K), as a mean over directions. That and the figures below may be far off, and count as no values. In our tests, crystals that were too anharmonic mostly came out at 0.4 to 0.9 times their measured conductivities, but CuI at 4 times. The force constants were fitted to the forces in 66 randomly displaced supercells, with Born charges found by perturbation theory with r²SCAN+U.", "By direction, the solution came to 0.75 W/(m K) in the plane of a and b, and 0.71 along c.", "The heat capacity is 2.00 MJ/(m³ K). In displacements as large as classical thermal motion's, the cubic forces are 22% of the harmonic ones. The strongest bonds set that figure, which says little of a loosely held atom. Over all the modes, most of which carry little heat, the phonons' widths are on average 19.2% of their frequencies, and would be 5.8% without four-phonon scattering. Four-phonon collisions make 40% of the scattering of those that carry the heat.", "Half of the heat is carried by phonons below 59 cm⁻¹, and nine tenths below 560, in a spectrum that reaches 1032 and whose widest gap runs from 568 to 700. Half is carried by free paths of over 0.88 nm, in modes that hold 2.9% of the heat capacity. Half is carried by phonons that are faster than 1.9 km/s, and half by those that live longer than 0.75 ps. These medians follow whichever modes still carry the heat, so more scattering can raise them.", "By frequency, in steps of 100 cm⁻¹ from zero, the shares of the heat are 58, 10, 10, 8, 2, 3, 0, 0 and 5%, with 4% above 900. By branch, counted from the lowest at each wavevector, the first 6 carry 13, 15, 17, 1, 1 and 2%, and the other 51 together 50%.", "These are the 8 modes with the largest shares of the heat on this mesh of 441 wavevectors, each with its number of equivalent wavevectors, its frequency, speed and lifetime, and their joint share: branch 3 at q = (1/7, 0, 0), ×4, 27 cm⁻¹, 3.9 km/s, 5.8 ps, 5.5%; branch 3 at q = (0, 0, 1/9), ×2, 27 cm⁻¹, 3.8 km/s, 9.9 ps, 5.0%; branch 2 at q = (1/7, 0, 1/9), ×8, 21 cm⁻¹, 2.1 km/s, 8.1 ps, 3.8%; branch 3 at q = (1/7, 0, 1/9), ×8, 35 cm⁻¹, 3.2 km/s, 3.1 ps, 3.4%; branch 1 at q = (1/7, 0, 0), ×4, 13 cm⁻¹, 2.1 km/s, 9.5 ps, 2.6%; branch 1 at q = (1/7, 0, 1/9), ×8, 19 cm⁻¹, 2.0 km/s, 4.5 ps, 2.0%; branch 1 at q = (1/7, 1/7, 1/9), ×8, 24 cm⁻¹, 1.9 km/s, 5.2 ps, 1.9%; branch 2 at q = (1/7, 1/7, 1/9), ×8, 26 cm⁻¹, 2.1 km/s, 3.9 ps, 1.7%. The modes nearest Γ also stand for the longer waves that the mesh misses, so their shares, and those of the lowest frequencies, depend on the mesh. The four-phonon rates are sampled at random, so the lifetime and share of a mode that is scattered mostly that way can be far off.", "It would be 61% higher without four-phonon scattering, the same with one isotope of each element, and the same by relaxation times, which treat every collision as resisting the flow. Tunnelling between modes gives 58% of it, or 0.43 W/(m K), which is left out of the shares of the heat above. Our own correction for the longest sound waves, which phono3py's mesh samples poorly, gives 5% of the conductivity. In grains of 100 nm, whose walls scatter every phonon, it is 0.71 W/(m K), or 96% as much. That includes 0.43 W/(m K) of tunnelling, which was calculated again with the walls' scattering added to the modes' widths. Of the heat in those grains, tunnelling aside, half is carried below 82 cm⁻¹ and nine tenths below 825, and the lowest three branches carry 42%. With tunnelling, the conductivity within such a grain is 0.73 W/(m K) along a, 0.73 along b and 0.68 along c. Tunnelling isn't calculated again for the mean values without four-phonon scattering and with one isotope of each element, but is held at 0.43 W/(m K).", "By the fitted force constants, the lowest optical mode at Γ is 48 cm⁻¹, with 79% of its kinetic energy on O (79% on O2) and 21% on V; and the lowest mode of the waves that double the cell, at X, is 35 cm⁻¹, moving the atoms mostly along c, with 68% of its kinetic energy on Fr, 20% on O (18% on O2) and 12% on V. Under 40 cm⁻¹ the fit can be off by tens of cm⁻¹, and can hide a weak instability. A mode can be low because its atoms are heavy, so these shares needn't show which atom is held most loosely.", "At 600 K its phonons are strongly damped. Heat then also shifts their frequencies, which is left out, and can change the value by a third or more. The widths and the four-phonon share may be too high, and the conductivity too low, since the crystal has stiff bonds, with phonons up to 1032 cm⁻¹, and where such bonds swing, as in a molecular ion, this method can overstate four-phonon scattering.", "A separate calculation of its harmonic spectrum, by frozen waves, found no imaginary mode at its own wavevectors."]}, "run_times": {"this_property": ["Drawing of randomly displaced supercells: 2 s on 4 vCPUs (Intel Xeon).", "r²SCAN+U single point, 62 runs: from 29 s (95 atoms, 2 k-points) to 5.3 min (95 atoms, 3 k-points) on 16 vCPUs, summing to 98 min.", "r²SCAN+U single point, 8 runs (57 atoms, 4 k-points): 2.0 to 3.4 min each on 4 vCPUs (Intel Xeon), summing to 24 min.", "r²SCAN+U DFPT permittivity and Born charges with their ground state (19 atoms, 24 k-points): 98 s on 16 vCPUs (Intel Xeon).", "phono3py and FourPhonon, phonon Boltzmann transport with three-phonon scattering and randomly sampled four-phonon processes, after a fit of force constants to given forces (19 atoms, 441 three-phonon q-points): 2.8 min on 16 vCPUs (Intel Xeon).", "Together these used 29 vCPU-hours."]}}